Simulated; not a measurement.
{"formula": "Ba3SrMo4O16", "space_group": "P1", "property": "Pockels effect", "method": {"name": "r²SCAN perturbation theory for χ⁽²⁾, the Raman tensors, the Born charges and the vibrations at Γ, in a clamped cell at 0 K and at low optical frequency", "program": "The DFT code, with our own scripts for combining those by Veithen, Gonze and Ghosez's formula", "known_error": "In our tests on ten bulk crystals with gaps over 1.5 eV in r²SCAN, a main entry was typically 16% from the measured one and 0.6 to 1.3 times it, but three or four times off against films of AlN and GaN, and other entries were rougher."}, "notes": ["r is in Voigt's notation, with x along a and y in the plane of a and b. Symmetry gives the entries that aren't listed, and all change sign in the inverted crystal.", "Each largest value is over all polarisations of the light and directions of the field. The field's sense, which isn't given, is the one that makes r positive, and its parts' signs follow that.", "A field E changes the refractive index n by −n³rE/2.", "The electrons' and the ions' parts are given for the six largest entries only.", "The remaining notes are on the crystal's structure and ground state.", "In a wide-gap oxide of Ti, V, Nb, Ta, Mo or W, the gap in r²SCAN is typically 0 to 15% below the measured edge of absorption, by our tests."], "values": {"largest_r_pm_per_V": 0.33, "largest_n3r_pm_per_V": 2.06, "largest_n3r_over_the_permittivity_along_the_field_pm_per_V": 0.22, "of_the_largest_r": {"light_polarised": "at θ = 63° from z and φ = −95° from x", "field": "at θ = 52° from z and φ = −100° from x", "electrons_part_pm_per_V": 0.07, "ions_part_pm_per_V": 0.26, "clamped_permittivity_along_the_field": 9.78, "vibrations_that_give_most": [{"frequency_cm-1": 88, "part_pm_per_V": 0.38, "kinetic_energy": "50% on Ba, 22% on O, 14% on Mo and 14% on Sr"}]}, "of_the_largest_n3r_over_the_permittivity": {"light_polarised": "at θ = 57° from z and φ = −92° from x", "field": "at θ = 71° from z and φ = −99° from x", "refractive_index": 1.843, "r_pm_per_V": 0.32, "electrons_part_pm_per_V": 0.07, "ions_part_pm_per_V": 0.25, "clamped_permittivity_along_the_field": 9.15, "vibrations_that_give_most": [{"frequency_cm-1": 88, "part_pm_per_V": 0.29, "kinetic_energy": "50% on Ba, 22% on O, 14% on Mo and 14% on Sr"}, {"frequency_cm-1": 130, "part_pm_per_V": -0.17, "kinetic_energy": "44% on Ba, 26% on Mo, 15% on Sr and 15% on O"}]}, "r_pm_per_V": {"r33": 0.25, "r61": -0.24, "r12": -0.21, "r23": -0.17, "r42": -0.16, "r22": 0.13, "r43": 0.13, "r51": -0.1, "r63": -0.09, "r32": 0.09, "r13": -0.08, "r31": -0.06, "r21": 0.05, "r41": -0.05, "r53": -0.04, "r62": 0.04, "r11": 0.01, "r52": 0.01}, "electrons_parts_pm_per_V": {"r33": 0.07, "r61": -0.06, "r12": -0.06, "r23": -0.03, "r42": -0.03, "r22": 0.03}, "ions_parts_pm_per_V": {"r33": 0.18, "r61": -0.18, "r12": -0.15, "r23": -0.14, "r42": -0.13, "r22": 0.11}, "refractive_indices_for_light_polarised": {"at θ = 68° from z and φ = 86° from x": 1.84, "at θ = 86° from z and φ = −6° from x": 1.845, "at θ = 23° from z and φ = −105° from x": 1.845}}, "structure": {"cell": {"a": 5.561, "b": 7.418, "c": 10.814, "alpha": 72.61, "beta": 75.07, "gamma": 68}, "sites": [["Ba", "1a", 0, 0, 0], ["Ba", "1a", 0.0032, 0.5022, 0.4957], ["Ba", "1a", 0.7504, 0.6244, 0.8725], ["Sr", "1a", 0.7507, 0.1268, 0.3742], ["Mo", "1a", 0.2505, 0.3705, 0.1279], ["Mo", "1a", 0.2509, 0.8815, 0.6182], ["Mo", "1a", 0.5009, 0.755, 0.2526], ["Mo", "1a", 0.5023, 0.2474, 0.743], ["O", "1a", 0.0366, 0.1095, 0.5401], ["O", "1a", 0.0513, 0.6073, 0.0522], ["O", "1a", 0.081, 0.1981, 0.1547], ["O", "1a", 0.1098, 0.6926, 0.6445], ["O", "1a", 0.1848, 0.8163, 0.3503], ["O", "1a", 0.19, 0.3037, 0.8444], ["O", "1a", 0.2941, 0.8854, 0.774], ["O", "1a", 0.3152, 0.3676, 0.2806], ["O", "1a", 0.461, 0.7572, 0.0948], ["O", "1a", 0.4605, 0.2431, 0.5867], ["O", "1a", 0.5539, 0.3141, 0.0201], ["O", "1a", 0.5649, 0.8333, 0.5175], ["O", "1a", 0.6545, 0.4285, 0.7215], ["O", "1a", 0.6596, 0.9318, 0.2333], ["O", "1a", 0.6961, 0.5156, 0.3288], ["O", "1a", 0.7055, 0.0152, 0.8218]], "relaxed_in": "r²SCAN", "starting_structure": "a calculated one from the Materials Project"}, "ground_state": {"method": "r²SCAN", "program": "dft", "energy_above_hull_meV_per_atom": 5, "magnetic_order": "none"}, "notes_on_the_results": {"notes": ["The electrons' response keeps r²SCAN's own gap, which is about 4.4 eV on its k-mesh, though a mesh can miss the band edges. The cell is clamped, as above its acoustic resonances, so the part that a piezoelectric strain adds is left out.", "An assumed error of 0.06 eV/Å² in the force constants could change the largest r by about 0.05 pm/V.", "The product n³r is largest for about the same light and field as r.", "An assumed error of 0.06 eV/Å² in the force constants could change the r in the largest n³r over the permittivity by about 0.04 pm/V."]}, "run_times": {"this_property": ["r²SCAN DFPT Raman tensors and χ⁽²⁾ with their ground state (24 atoms, 18 k-points, 24-point k-mesh for the density and further k-points of its own for the field's response): 93 s on 16 vCPUs (AMD EPYC).", "r²SCAN DFPT Γ-point phonons, permittivity and Born charges with their ground state (24 atoms, 24 k-points, further k-points of its own for the field's response): 73 s on 16 vCPUs (AMD EPYC).", "Together these used 44 vCPU-minutes."]}}